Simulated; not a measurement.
{"material": "amorphous Ti₀.₉Al₀.₁O₁.₁₉N₀.₅₁ on GaN", "family": "amorphous insulators on GaN and silicon carbide", "design": {"channel": "GaN", "host": "Ti", "guest": "Al", "share": 0.1, "nitrogen": 0.3}, "what": "one periodic stack of amorphous Ti₀.₉Al₀.₁O₁.₁₉N₀.₅₁ and GaN(0001), with two interfaces", "formula": "Al4Ga120Ti39H18N144O57", "method": "Quenched from the melt with the learned potential PET-MAD, and partly relaxed in r²SCAN with the channel's inner planes held. The barriers use this stack's line-up, HSE06 edges for the channel, and dielectric-dependent PBE0 edges for the vibrating glass. The channel is two mirrored halves, whose backs are capped with hydrogen and face each other across a gap.", "check_against_measurements": {"summary": "Barriers for holes were compared with 18 photoemission values from three groups, mostly of simple oxides on GaN. A change of insulator within one group's values was 0.63 eV off, against 1.03 eV for predicting no change, but among the metal oxides alone it was hardly better than predicting no change. Barriers for electrons failed the same check (1.6 eV off, no better than no change), and oxynitrides, the interface's own dipole and the other properties are unchecked.", "properties": {"barrier for holes": {"bar": "missed, with an error in a change of 0.63 eV, where 0.5 was allowed and predicting no change gives 1.03", "least_change_taken_as_resolved": "0.65 eV"}}, "failed": {"barrier for electrons": "an error in a change of 1.63 eV, against a bar of 0.50 and 1.60 for predicting no change"}}, "known_limit": "Against 12 measured cases on GaN and SiC, ten of this method's conduction edges were within about 0.8 eV, as often high as low. MgO's was about 3 eV too low, and that of an oxide of Al and Ti 1.5 eV too high. So a change in the barrier for electrons between insulators was no better than predicting none.", "caveats": ["By our own rule, a cell is partly crystallised if its cations' strongest Bragg peak is over half a perfect crystal's. Glassy ones have 0.15 to 0.4 of it, and some lie between.", "The hybrid's gaps of these glasses can miss those of real films by about 2 eV either way. Silica's is 9.9 eV against a measured 8.9 (Afanas'ev and Stesmans, 2000), and MgO's barriers on GaN are 2.3 eV for holes and 0.1 for electrons, against a measured 1.2 and 2.8 (Supardan and colleagues, 2019)."], "why_null": "On GaN, this method put the conduction edge about 3 eV too low for MgO, and 1.5 eV too high for an oxide of Al and Ti, so it gives no barrier for electrons for insulators like those.", "against_photoemission": "This very pair wasn't compared. In the check's TiO₂ on GaN, the insulator's conduction edge over the channel's valence edge is 0.53 eV above one group's measured value, and the barrier for holes is 0.34 eV above one group's measured value. Nitrogen moves the valence edge, and this design may miss by another amount.", "quench_ps": 13.8, "partly_crystallised": false, "strongest_bragg_peak_of_the_cations": 0.451, "barriers_ev": {"electrons": null, "holes": -0.499}, "r2scan_gap_at_one_k_point_ev": 1.733, "largest_force_left_ev_angstrom": 0.091, "structure_from_learned_potential": {"lattice_angstrom": [[9.567, 5.524, 0.0], [-9.567, 5.524, 0.0], [0.0, 0.0, 45.681]], "sites_fractional": [["Ga", 0.9975, 0.5023, 0.6137], ["Ga", 0.1654, 0.8358, 0.6127], ["Ga", 0.0024, 0.0037, 0.6125], ["Ga", 0.1669, 0.3371, 0.614], ["Ga", 0.3318, 0.6662, 0.6127], ["Ga", 0.336, 0.1695, 0.613], ["Ga", 0.5003, 0.5011, 0.6126], ["Ga", 0.6673, 0.8373, 0.6153], ["Ga", 0.5049, 0.0058, 0.6157], ["Ga", 0.6699, 0.3367, 0.6144], ["Ga", 0.8322, 0.6721, 0.6153], ["Ga", 0.8343, 0.1694, 0.6149], ["N", 0.1661, 0.6687, 0.6], ["N", 0.3361, 0.0007, 0.6004], ["N", 0.1709, 0.1727, 0.5995], ["N", 0.3333, 0.5, 0.5994], ["N", 0.4998, 0.8363, 0.6012], ["N", 0.5022, 0.3348, 0.5997], ["N", 0.6667, 0.6719, 0.6003], ["N", 0.8327, 0.0018, 0.6005], ["N", 0.6693, 0.1697, 0.5999], ["N", 0.833, 0.5057, 0.5999], ["N", 0.9981, 0.8353, 0.5993], ["N", 0.9998, 0.3363, 0.5998], ["Ga", 0.1663, 0.6666, 0.5572], ["Ga", 0.3343, 1.0, 0.5574], ["Ga", 0.1676, 0.1679, 0.557], ["Ga", 0.3331, 0.4993, 0.5569], ["Ga", 0.5005, 0.8343, 0.5578], ["Ga", 0.5007, 0.3334, 0.5571], ["Ga", 0.6674, 0.668, 0.5576], ["Ga", 0.8328, 0.0002, 0.5576], ["Ga", 0.6671, 0.1671, 0.5575], ["Ga", 0.8331, 0.5008, 0.5575], ["Ga", 0.9991, 0.8329, 0.557], ["Ga", 0.9997, 0.3334, 0.5574], ["N", 0.0, 0.5, 0.5433], ["N", 0.1667, 0.8333, 0.5433], ["N", 0.0, 0.0, 0.5433], ["N", 0.1667, 0.3333, 0.5433], ["N", 0.3333, 0.6667, 0.5433], ["N", 0.3333, 0.1667, 0.5433], ["N", 0.5, 0.5, 0.5433], ["N", 0.6667, 0.8333, 0.5433], ["N", 0.5, 0.0, 0.5433], ["N", 0.6667, 0.3333, 0.5433], ["N", 0.8333, 0.6667, 0.5433], ["N", 0.8333, 0.1667, 0.5433], ["Ga", 0.0, 0.5, 0.5005], ["Ga", 0.1667, 0.8333, 0.5005], ["Ga", 0.0, 0.0, 0.5005], ["Ga", 0.1667, 0.3333, 0.5005], ["Ga", 0.3333, 0.6667, 0.5005], ["Ga", 0.3333, 0.1667, 0.5005], ["Ga", 0.5, 0.5, 0.5005], ["Ga", 0.6667, 0.8333, 0.5005], ["Ga", 0.5, 0.0, 0.5005], ["Ga", 0.6667, 0.3333, 0.5005], ["Ga", 0.8333, 0.6667, 0.5005], ["Ga", 0.8333, 0.1667, 0.5005], ["N", 0.1667, 0.6667, 0.4865], ["N", 0.3333, 1.0, 0.4865], ["N", 0.1667, 0.1667, 0.4865], ["N", 0.3333, 0.5, 0.4865], ["N", 0.5, 0.8333, 0.4865], ["N", 0.5, 0.3333, 0.4865], ["N", 0.6667, 0.6667, 0.4865], ["N", 0.8333, 1.0, 0.4865], ["N", 0.6667, 0.1667, 0.4865], ["N", 0.8333, 0.5, 0.4865], ["N", 0.0, 0.8333, 0.4865], ["N", 1.0, 0.3333, 0.4865], ["Ga", 0.1667, 0.6667, 0.4436], ["Ga", 0.3333, 1.0, 0.4436], ["Ga", 0.1667, 0.1667, 0.4436], ["Ga", 0.3333, 0.5, 0.4436], ["Ga", 0.5, 0.8333, 0.4436], ["Ga", 0.5, 0.3333, 0.4436], ["Ga", 0.6667, 0.6667, 0.4436], ["Ga", 0.8333, 1.0, 0.4436], ["Ga", 0.6667, 0.1667, 0.4436], ["Ga", 0.8333, 0.5, 0.4436], ["Ga", 0.0, 0.8333, 0.4436], ["Ga", 1.0, 0.3333, 0.4436], ["N", 0.0, 0.5, 0.4296], ["N", 0.1667, 0.8333, 0.4296], ["N", 0.0, 0.0, 0.4296], ["N", 0.1667, 0.3333, 0.4296], ["N", 0.3333, 0.6667, 0.4296], ["N", 0.3333, 0.1667, 0.4296], ["N", 0.5, 0.5, 0.4296], ["N", 0.6667, 0.8333, 0.4296], ["N", 0.5, 0.0, 0.4296], ["N", 0.6667, 0.3333, 0.4296], ["N", 0.8333, 0.6667, 0.4296], ["N", 0.8333, 0.1667, 0.4296], ["Ga", 0.0, 0.5, 0.3868], ["Ga", 0.1667, 0.8333, 0.3868], ["Ga", 0.0, 0.0, 0.3868], ["Ga", 0.1667, 0.3333, 0.3868], ["Ga", 0.3333, 0.6667, 0.3868], ["Ga", 0.3333, 0.1667, 0.3868], ["Ga", 0.5, 0.5, 0.3868], ["Ga", 0.6667, 0.8333, 0.3868], ["Ga", 0.5, 0.0, 0.3868], ["Ga", 0.6667, 0.3333, 0.3868], ["Ga", 0.8333, 0.6667, 0.3868], ["Ga", 0.8333, 0.1667, 0.3868], ["N", 0.1667, 0.6667, 0.3728], ["N", 0.3333, 1.0, 0.3728], ["N", 0.1667, 0.1667, 0.3728], ["N", 0.3333, 0.5, 0.3728], ["N", 0.5, 0.8333, 0.3728], ["N", 0.5, 0.3333, 0.3728], ["N", 0.6667, 0.6667, 0.3728], ["N", 0.8333, 1.0, 0.3728], ["N", 0.6667, 0.1667, 0.3728], ["N", 0.8333, 0.5, 0.3728], ["N", 0.0, 0.8333, 0.3728], ["N", 1.0, 0.3333, 0.3728], ["H", 0.3333, 1.0, 0.3504], ["H", 0.1667, 0.1667, 0.3504], ["H", 0.3333, 0.5, 0.3504], ["H", 0.5, 0.8333, 0.3504], ["H", 0.6667, 0.6667, 0.3504], ["H", 0.6667, 0.1667, 0.3504], ["H", 0.8333, 0.5, 0.3504], ["H", 0.0, 0.8333, 0.3504], ["H", 1.0, 0.3333, 0.3504], ["Ga", 0.0039, 0.5024, 0.9988], ["Ga", 0.1629, 0.836, 0.0005], ["Ga", 0.9976, 0.001, 0.002], ["Ga", 0.1637, 0.3285, 0.0002], ["Ga", 0.3344, 0.6672, 0.0006], ["Ga", 0.3291, 0.1653, 0.999], ["Ga", 0.4953, 0.4992, 0.0075], ["Ga", 0.6635, 0.8351, 0.999], ["Ga", 0.4937, 0.0012, 0.0004], ["Ga", 0.6656, 0.3321, 0.0009], ["Ga", 0.8324, 0.6702, 0.0004], ["Ga", 0.8264, 0.1638, 0.9986], ["N", 0.1674, 0.669, 0.0139], ["N", 0.3289, 0.0011, 0.0149], ["N", 0.1652, 0.166, 0.0152], ["N", 0.3281, 0.4969, 0.0157], ["N", 0.4984, 0.8353, 0.0136], ["N", 0.4977, 0.3324, 0.0138], ["N", 0.6627, 0.6676, 0.0139], ["N", 0.8296, 0.0001, 0.0139], ["N", 0.6638, 0.1652, 0.0147], ["N", 0.835, 0.5023, 0.0124], ["N", 0.9969, 0.8345, 0.0154], ["N", 0.9952, 0.3314, 0.0126], ["Ga", 0.1667, 0.6672, 0.0567], ["Ga", 0.3328, 1.0, 0.057], ["Ga", 0.1669, 0.1667, 0.0572], ["Ga", 0.331, 0.4995, 0.0582], ["Ga", 0.5, 0.834, 0.0566], ["Ga", 0.4993, 0.3311, 0.0575], ["Ga", 0.668, 0.6688, 0.0575], ["Ga", 0.8329, 0.0006, 0.0567], ["Ga", 0.6666, 0.1657, 0.057], ["Ga", 0.8344, 0.5005, 0.0563], ["Ga", 0.0005, 0.834, 0.0574], ["Ga", 0.9988, 0.3328, 0.0561], ["N", 0.0, 0.5, 0.0709], ["N", 0.1667, 0.8333, 0.0709], ["N", 0.0, 0.0, 0.0709], ["N", 0.1667, 0.3333, 0.0709], ["N", 0.3333, 0.6667, 0.0709], ["N", 0.3333, 0.1667, 0.0709], ["N", 0.5, 0.5, 0.0709], ["N", 0.6667, 0.8333, 0.0709], ["N", 0.5, 0.0, 0.0709], ["N", 0.6667, 0.3333, 0.0709], ["N", 0.8333, 0.6667, 0.0709], ["N", 0.8333, 0.1667, 0.0709], ["Ga", 0.0, 0.5, 0.1137], ["Ga", 0.1667, 0.8333, 0.1137], ["Ga", 0.0, 0.0, 0.1137], ["Ga", 0.1667, 0.3333, 0.1137], ["Ga", 0.3333, 0.6667, 0.1137], ["Ga", 0.3333, 0.1667, 0.1137], ["Ga", 0.5, 0.5, 0.1137], ["Ga", 0.6667, 0.8333, 0.1137], ["Ga", 0.5, 0.0, 0.1137], ["Ga", 0.6667, 0.3333, 0.1137], ["Ga", 0.8333, 0.6667, 0.1137], ["Ga", 0.8333, 0.1667, 0.1137], ["N", 0.1667, 0.6667, 0.1277], ["N", 0.3333, 1.0, 0.1277], ["N", 0.1667, 0.1667, 0.1277], ["N", 0.3333, 0.5, 0.1277], ["N", 0.5, 0.8333, 0.1277], ["N", 0.5, 0.3333, 0.1277], ["N", 0.6667, 0.6667, 0.1277], ["N", 0.8333, 1.0, 0.1277], ["N", 0.6667, 0.1667, 0.1277], ["N", 0.8333, 0.5, 0.1277], ["N", 0.0, 0.8333, 0.1277], ["N", 1.0, 0.3333, 0.1277], ["Ga", 0.1667, 0.6667, 0.1706], ["Ga", 0.3333, 1.0, 0.1706], ["Ga", 0.1667, 0.1667, 0.1706], ["Ga", 0.3333, 0.5, 0.1706], ["Ga", 0.5, 0.8333, 0.1706], ["Ga", 0.5, 0.3333, 0.1706], ["Ga", 0.6667, 0.6667, 0.1706], ["Ga", 0.8333, 1.0, 0.1706], ["Ga", 0.6667, 0.1667, 0.1706], ["Ga", 0.8333, 0.5, 0.1706], ["Ga", 0.0, 0.8333, 0.1706], ["Ga", 1.0, 0.3333, 0.1706], ["N", 0.0, 0.5, 0.1846], ["N", 0.1667, 0.8333, 0.1846], ["N", 0.0, 0.0, 0.1846], ["N", 0.1667, 0.3333, 0.1846], ["N", 0.3333, 0.6667, 0.1846], ["N", 0.3333, 0.1667, 0.1846], ["N", 0.5, 0.5, 0.1846], ["N", 0.6667, 0.8333, 0.1846], ["N", 0.5, 0.0, 0.1846], ["N", 0.6667, 0.3333, 0.1846], ["N", 0.8333, 0.6667, 0.1846], ["N", 0.8333, 0.1667, 0.1846], ["Ga", 0.0, 0.5, 0.2274], ["Ga", 0.1667, 0.8333, 0.2274], ["Ga", 0.0, 0.0, 0.2274], ["Ga", 0.1667, 0.3333, 0.2274], ["Ga", 0.3333, 0.6667, 0.2274], ["Ga", 0.3333, 0.1667, 0.2274], ["Ga", 0.5, 0.5, 0.2274], ["Ga", 0.6667, 0.8333, 0.2274], ["Ga", 0.5, 0.0, 0.2274], ["Ga", 0.6667, 0.3333, 0.2274], ["Ga", 0.8333, 0.6667, 0.2274], ["Ga", 0.8333, 0.1667, 0.2274], ["N", 0.1667, 0.6667, 0.2414], ["N", 0.3333, 1.0, 0.2414], ["N", 0.1667, 0.1667, 0.2414], ["N", 0.3333, 0.5, 0.2414], ["N", 0.5, 0.8333, 0.2414], ["N", 0.5, 0.3333, 0.2414], ["N", 0.6667, 0.6667, 0.2414], ["N", 0.8333, 1.0, 0.2414], ["N", 0.6667, 0.1667, 0.2414], ["N", 0.8333, 0.5, 0.2414], ["N", 0.0, 0.8333, 0.2414], ["N", 1.0, 0.3333, 0.2414], ["H", 0.3333, 1.0, 0.2638], ["H", 0.1667, 0.1667, 0.2638], ["H", 0.3333, 0.5, 0.2638], ["H", 0.5, 0.8333, 0.2638], ["H", 0.6667, 0.6667, 0.2638], ["H", 0.6667, 0.1667, 0.2638], ["H", 0.8333, 0.5, 0.2638], ["H", 0.0, 0.8333, 0.2638], ["H", 1.0, 0.3333, 0.2638], ["Ti", 0.2753, 0.6708, 0.8832], ["Ti", 0.38, 0.4837, 0.8404], ["O", 0.1559, 0.6764, 0.6978], ["O", 0.3432, 0.1466, 0.6537], ["O", 0.4299, 0.8532, 0.8687], ["N", 0.8992, 0.1894, 0.7505], ["N", 0.978, 0.7074, 0.9111], ["O", 0.1566, 0.5459, 0.7602], ["O", 0.5721, 0.0677, 0.7722], ["O", 0.8425, 0.7713, 0.8559], ["Ti", 0.9293, 0.2796, 0.8228], ["Ti", 0.8751, 0.8726, 0.8166], ["N", 0.8713, 0.908, 0.9093], ["O", 0.6552, 0.012, 0.9089], ["O", 0.0146, 0.8421, 0.6984], ["N", 0.1094, 0.8986, 0.8595], ["O", 0.7257, 0.6742, 0.8078], ["O", 0.6695, 0.8501, 0.9588], ["N", 0.6727, 0.3394, 0.6562], ["Ti", 0.7115, 0.5924, 0.8451], ["N", 0.8478, 0.177, 0.657], ["Al", 0.1405, 0.1848, 0.826], ["O", 0.467, 0.0931, 0.9103], ["O", 0.9857, 0.4332, 0.7994], ["O", 0.6507, 0.8413, 0.6571], ["N", 0.5108, 0.676, 0.7587], ["Ti", 0.8367, 0.3207, 0.6753], ["O", 0.7664, 0.3477, 0.7514], ["O", 0.6229, 0.1657, 0.8588], ["Ti", 0.679, 0.6921, 0.7678], ["Ti", 0.9562, 0.8369, 0.9367], ["O", 0.1898, 0.7463, 0.8084], ["N", 0.8282, 0.6724, 0.6576], ["O", 0.1888, 0.8774, 0.7436], ["O", 0.7869, 0.1376, 0.9575], ["O", 0.9943, 0.0169, 0.9606], ["Ti", 0.0175, 0.1701, 0.6746], ["O", 0.757, 0.304, 0.91], ["N", 0.9934, 0.5085, 0.6559], ["O", 0.3681, 0.2146, 0.756], ["Ti", 0.2036, 0.4901, 0.9432], ["O", 0.6757, 0.1768, 0.7019], ["O", 0.634, 0.6553, 0.6965], ["N", 0.8215, 0.7826, 0.7376], ["O", 0.5676, 0.2907, 0.8076], ["Ti", 0.9878, 0.702, 0.8706], ["N", 0.1444, 0.8423, 0.959], ["O", 0.8314, 0.5366, 0.7026], ["Ti", 0.7963, 0.5165, 0.7431], ["O", 0.0786, 0.1809, 0.9008], ["N", 0.3064, 0.1524, 0.9576], ["O", 0.5126, 0.5045, 0.6529], ["Ti", 0.5061, 0.1837, 0.6782], ["O", 0.981, 0.0483, 0.8427], ["O", 0.656, 0.3058, 0.9615], ["Ti", 0.7144, 0.1618, 0.7441], ["N", 0.2131, 0.4931, 0.9021], ["Ti", 0.1453, 0.5091, 0.678], ["Ti", 0.194, 0.9397, 0.8226], ["Al", 0.5328, 0.0216, 0.8838], ["O", 0.2113, 0.32, 0.8528], ["O", 0.0487, 0.0405, 0.7513], ["Al", 0.1019, 0.3311, 0.8812], ["O", 0.8361, 0.7106, 0.9618], ["O", 0.3234, 0.5545, 0.7044], ["O", 0.5419, 0.0397, 0.656], ["Ti", 0.7671, 0.9783, 0.9328], ["O", 0.1374, 0.8392, 0.653], ["N", 0.9452, 0.3169, 0.8629], ["Ti", 0.6412, 0.4918, 0.6759], ["Ti", 0.5345, 0.8674, 0.7637], ["N", 0.3935, 0.9899, 0.8254], ["O", 0.6288, 0.4995, 0.7608], ["O", 0.7568, 0.1609, 0.8138], ["O", 0.5395, 0.5281, 0.8611], ["N", 0.0381, 0.0403, 0.6529], ["Ti", 0.2116, 0.1925, 0.7388], ["Ti", 0.106, 0.6926, 0.9354], ["O", 0.1654, 0.1558, 0.6991], ["Ti", 0.1503, 0.1578, 0.9398], ["Ti", 0.6416, 0.983, 0.6842], ["Ti", 0.7845, 0.3325, 0.872], ["O", 0.2725, 0.7731, 0.9165], ["N", 0.6681, 0.9685, 0.733], ["Ti", 0.6431, 0.1733, 0.9383], ["O", 0.5121, 0.8398, 0.8047], ["N", 0.4709, 0.8338, 0.6941], ["Ti", 0.0148, 0.8351, 0.7552], ["O", 0.3466, 0.6307, 0.962], ["N", 0.8165, 0.5145, 0.8581], ["Ti", 0.8199, 0.8039, 0.6943], ["N", 0.2236, 0.362, 0.7495], ["O", 0.5269, 0.3338, 0.6992], ["N", 0.0155, 0.8724, 0.7978], ["N", 0.17, 0.3211, 0.9587], ["Ti", 0.3254, 0.5687, 0.7441], ["O", 0.3415, 0.0125, 0.6977], ["O", 0.4736, 0.0193, 0.9608], ["Ti", 0.4752, 0.3491, 0.7831], ["Ti", 0.0606, 0.3422, 0.7667], ["Ti", 0.3693, 0.808, 0.8268], ["Ti", 0.9827, 0.6731, 0.6752], ["Ti", 0.0188, 0.992, 0.8823], ["O", 0.3636, 0.7858, 0.7463], ["Ti", 0.478, 0.685, 0.6784], ["O", 0.3214, 0.6303, 0.6526], ["O", 0.7788, 0.9031, 0.783], ["O", 0.2463, 0.1226, 0.8148], ["Ti", 0.8489, 0.996, 0.7447], ["Ti", 0.3149, 0.0112, 0.9377], ["O", 0.3308, 0.621, 0.8444], ["Al", 0.073, 0.6085, 0.7851], ["O", 0.1219, 0.6489, 0.8665], ["O", 0.151, 0.0061, 0.9146], ["N", 0.9517, 0.6409, 0.7637], ["O", 0.1453, 0.3416, 0.6551], ["Ti", 0.1687, 0.0081, 0.6743], ["O", 0.0055, 0.3594, 0.6984], ["O", 0.06, 0.2456, 0.8017], ["N", 0.4005, 0.4364, 0.8041], ["Ti", 0.5699, 0.1306, 0.814], ["O", 0.8585, 0.9912, 0.6988], ["O", 0.0553, 0.5244, 0.958], ["Ti", 0.2876, 0.8413, 0.7156]]}, "structure_after_r2scan": {"lattice_angstrom": [[9.567, 5.524, 0.0], [-9.567, 5.524, 0.0], [0.0, 0.0, 45.681]], "sites_fractional": [["Ga", 0.9994, 0.5009, 0.6142], ["Ga", 0.167, 0.8348, 0.6126], ["Ga", 0.0048, 0.0028, 0.6129], ["Ga", 0.1688, 0.3361, 0.6148], ["Ga", 0.3335, 0.6652, 0.6132], ["Ga", 0.3379, 0.1693, 0.6133], ["Ga", 0.5028, 0.5014, 0.6129], ["Ga", 0.6678, 0.8367, 0.6146], ["Ga", 0.5046, 0.0048, 0.6139], ["Ga", 0.6721, 0.3361, 0.6147], ["Ga", 0.8351, 0.6709, 0.6148], ["Ga", 0.8369, 0.1684, 0.6154], ["N", 0.1679, 0.6676, 0.6001], ["N", 0.3362, 0.0008, 0.5999], ["N", 0.173, 0.1726, 0.5998], ["N", 0.3351, 0.4992, 0.5997], ["N", 0.5, 0.8349, 0.6006], ["N", 0.5042, 0.3348, 0.6], ["N", 0.6689, 0.6717, 0.6002], ["N", 0.8353, 0.0015, 0.6006], ["N", 0.6719, 0.1696, 0.5998], ["N", 0.8353, 0.5039, 0.5998], ["N", 0.0007, 0.8351, 0.5991], ["N", 0.0021, 0.3351, 0.6002], ["Ga", 0.1664, 0.6664, 0.5574], ["Ga", 0.334, 0.0001, 0.5573], ["Ga", 0.1679, 0.1682, 0.5573], ["Ga", 0.3331, 0.4991, 0.5573], ["Ga", 0.5001, 0.8337, 0.5576], ["Ga", 0.5009, 0.3334, 0.5574], ["Ga", 0.6676, 0.6678, 0.5576], ["Ga", 0.8333, 0.0005, 0.5577], ["Ga", 0.668, 0.1676, 0.5575], ["Ga", 0.8335, 0.5005, 0.5576], ["Ga", 0.9994, 0.8331, 0.557], ["Ga", 0.0001, 0.3334, 0.5577], ["N", 0.0, 0.5, 0.5433], ["N", 0.1667, 0.8333, 0.5433], ["N", 0.0, 0.0, 0.5433], ["N", 0.1667, 0.3333, 0.5433], ["N", 0.3333, 0.6667, 0.5433], ["N", 0.3333, 0.1667, 0.5433], ["N", 0.5, 0.5, 0.5433], ["N", 0.6667, 0.8333, 0.5433], ["N", 0.5, 0.0, 0.5433], ["N", 0.6667, 0.3333, 0.5433], ["N", 0.8333, 0.6667, 0.5433], ["N", 0.8333, 0.1667, 0.5433], ["Ga", 0.0, 0.5, 0.5005], ["Ga", 0.1667, 0.8333, 0.5005], ["Ga", 0.0, 0.0, 0.5005], ["Ga", 0.1667, 0.3333, 0.5005], ["Ga", 0.3333, 0.6667, 0.5005], ["Ga", 0.3333, 0.1667, 0.5005], ["Ga", 0.5, 0.5, 0.5005], ["Ga", 0.6667, 0.8333, 0.5005], ["Ga", 0.5, 0.0, 0.5005], ["Ga", 0.6667, 0.3333, 0.5005], ["Ga", 0.8333, 0.6667, 0.5005], ["Ga", 0.8333, 0.1667, 0.5005], ["N", 0.1667, 0.6667, 0.4865], ["N", 0.3333, 1.0, 0.4865], ["N", 0.1667, 0.1667, 0.4865], ["N", 0.3333, 0.5, 0.4865], ["N", 0.5, 0.8333, 0.4865], ["N", 0.5, 0.3333, 0.4865], ["N", 0.6667, 0.6667, 0.4865], ["N", 0.8333, 1.0, 0.4865], ["N", 0.6667, 0.1667, 0.4865], ["N", 0.8333, 0.5, 0.4865], ["N", 0.0, 0.8333, 0.4865], ["N", 1.0, 0.3333, 0.4865], ["Ga", 0.1667, 0.6667, 0.4436], ["Ga", 0.3333, 1.0, 0.4436], ["Ga", 0.1667, 0.1667, 0.4436], ["Ga", 0.3333, 0.5, 0.4436], ["Ga", 0.5, 0.8333, 0.4436], ["Ga", 0.5, 0.3333, 0.4436], ["Ga", 0.6667, 0.6667, 0.4436], ["Ga", 0.8333, 1.0, 0.4436], ["Ga", 0.6667, 0.1667, 0.4436], ["Ga", 0.8333, 0.5, 0.4436], ["Ga", 0.0, 0.8333, 0.4436], ["Ga", 1.0, 0.3333, 0.4436], ["N", 0.0, 0.5, 0.4296], ["N", 0.1667, 0.8333, 0.4296], ["N", 0.0, 0.0, 0.4296], ["N", 0.1667, 0.3333, 0.4296], ["N", 0.3333, 0.6667, 0.4296], ["N", 0.3333, 0.1667, 0.4296], ["N", 0.5, 0.5, 0.4296], ["N", 0.6667, 0.8333, 0.4296], ["N", 0.5, 0.0, 0.4296], ["N", 0.6667, 0.3333, 0.4296], ["N", 0.8333, 0.6667, 0.4296], ["N", 0.8333, 0.1667, 0.4296], ["Ga", 0.0, 0.5, 0.3868], ["Ga", 0.1667, 0.8333, 0.3868], ["Ga", 0.0, 0.0, 0.3868], ["Ga", 0.1667, 0.3333, 0.3868], ["Ga", 0.3333, 0.6667, 0.3868], ["Ga", 0.3333, 0.1667, 0.3868], ["Ga", 0.5, 0.5, 0.3868], ["Ga", 0.6667, 0.8333, 0.3868], ["Ga", 0.5, 0.0, 0.3868], ["Ga", 0.6667, 0.3333, 0.3868], ["Ga", 0.8333, 0.6667, 0.3868], ["Ga", 0.8333, 0.1667, 0.3868], ["N", 0.1667, 0.6667, 0.3728], ["N", 0.3333, 1.0, 0.3728], ["N", 0.1667, 0.1667, 0.3728], ["N", 0.3333, 0.5, 0.3728], ["N", 0.5, 0.8333, 0.3728], ["N", 0.5, 0.3333, 0.3728], ["N", 0.6667, 0.6667, 0.3728], ["N", 0.8333, 1.0, 0.3728], ["N", 0.6667, 0.1667, 0.3728], ["N", 0.8333, 0.5, 0.3728], ["N", 0.0, 0.8333, 0.3728], ["N", 1.0, 0.3333, 0.3728], ["H", 0.3333, 1.0, 0.3504], ["H", 0.1667, 0.1667, 0.3504], ["H", 0.3333, 0.5, 0.3504], ["H", 0.5, 0.8333, 0.3504], ["H", 0.6667, 0.6667, 0.3504], ["H", 0.6667, 0.1667, 0.3504], ["H", 0.8333, 0.5, 0.3504], ["H", 0.0, 0.8333, 0.3504], ["H", 1.0, 0.3333, 0.3504], ["Ga", 0.0044, 0.4997, 0.9986], ["Ga", 0.1628, 0.8333, 0.0001], ["Ga", 0.9978, 0.9987, 0.002], ["Ga", 0.1639, 0.3261, 0.0], ["Ga", 0.3351, 0.6649, 0.0003], ["Ga", 0.3293, 0.1629, 0.9985], ["Ga", 0.4959, 0.4979, 0.0069], ["Ga", 0.664, 0.8326, 0.9989], ["Ga", 0.4937, 0.9986, 0.0001], ["Ga", 0.6657, 0.3297, 0.0004], ["Ga", 0.8324, 0.6678, 0.0007], ["Ga", 0.8259, 0.1608, 0.9983], ["N", 0.1677, 0.6666, 0.0138], ["N", 0.329, 0.9989, 0.0148], ["N", 0.1658, 0.1639, 0.0151], ["N", 0.3285, 0.4949, 0.0156], ["N", 0.4989, 0.8332, 0.0136], ["N", 0.498, 0.3309, 0.0136], ["N", 0.6631, 0.6659, 0.0143], ["N", 0.8299, 0.9983, 0.014], ["N", 0.6637, 0.1628, 0.0146], ["N", 0.8353, 0.4996, 0.0125], ["N", 0.9973, 0.8326, 0.0154], ["N", 0.9952, 0.3289, 0.0126], ["Ga", 0.1668, 0.667, 0.0564], ["Ga", 0.3327, 0.9998, 0.0568], ["Ga", 0.167, 0.1664, 0.0571], ["Ga", 0.3311, 0.4993, 0.0579], ["Ga", 0.5001, 0.8339, 0.0564], ["Ga", 0.4993, 0.3309, 0.0572], ["Ga", 0.6678, 0.6686, 0.0574], ["Ga", 0.8329, 0.0004, 0.0566], ["Ga", 0.6665, 0.1654, 0.0567], ["Ga", 0.8344, 0.5, 0.0561], ["Ga", 0.0006, 0.8339, 0.0573], ["Ga", 0.9986, 0.3324, 0.0559], ["N", 0.0, 0.5, 0.0709], ["N", 0.1667, 0.8333, 0.0709], ["N", 0.0, 0.0, 0.0709], ["N", 0.1667, 0.3333, 0.0709], ["N", 0.3333, 0.6667, 0.0709], ["N", 0.3333, 0.1667, 0.0709], ["N", 0.5, 0.5, 0.0709], ["N", 0.6667, 0.8333, 0.0709], ["N", 0.5, 0.0, 0.0709], ["N", 0.6667, 0.3333, 0.0709], ["N", 0.8333, 0.6667, 0.0709], ["N", 0.8333, 0.1667, 0.0709], ["Ga", 0.0, 0.5, 0.1137], ["Ga", 0.1667, 0.8333, 0.1137], ["Ga", 0.0, 0.0, 0.1137], ["Ga", 0.1667, 0.3333, 0.1137], ["Ga", 0.3333, 0.6667, 0.1137], ["Ga", 0.3333, 0.1667, 0.1137], ["Ga", 0.5, 0.5, 0.1137], ["Ga", 0.6667, 0.8333, 0.1137], ["Ga", 0.5, 0.0, 0.1137], ["Ga", 0.6667, 0.3333, 0.1137], ["Ga", 0.8333, 0.6667, 0.1137], ["Ga", 0.8333, 0.1667, 0.1137], ["N", 0.1667, 0.6667, 0.1277], ["N", 0.3333, 1.0, 0.1277], ["N", 0.1667, 0.1667, 0.1277], ["N", 0.3333, 0.5, 0.1277], ["N", 0.5, 0.8333, 0.1277], ["N", 0.5, 0.3333, 0.1277], ["N", 0.6667, 0.6667, 0.1277], ["N", 0.8333, 1.0, 0.1277], ["N", 0.6667, 0.1667, 0.1277], ["N", 0.8333, 0.5, 0.1277], ["N", 0.0, 0.8333, 0.1277], ["N", 1.0, 0.3333, 0.1277], ["Ga", 0.1667, 0.6667, 0.1706], ["Ga", 0.3333, 1.0, 0.1706], ["Ga", 0.1667, 0.1667, 0.1706], ["Ga", 0.3333, 0.5, 0.1706], ["Ga", 0.5, 0.8333, 0.1706], ["Ga", 0.5, 0.3333, 0.1706], ["Ga", 0.6667, 0.6667, 0.1706], ["Ga", 0.8333, 1.0, 0.1706], ["Ga", 0.6667, 0.1667, 0.1706], ["Ga", 0.8333, 0.5, 0.1706], ["Ga", 0.0, 0.8333, 0.1706], ["Ga", 1.0, 0.3333, 0.1706], ["N", 0.0, 0.5, 0.1846], ["N", 0.1667, 0.8333, 0.1846], ["N", 0.0, 0.0, 0.1846], ["N", 0.1667, 0.3333, 0.1846], ["N", 0.3333, 0.6667, 0.1846], ["N", 0.3333, 0.1667, 0.1846], ["N", 0.5, 0.5, 0.1846], ["N", 0.6667, 0.8333, 0.1846], ["N", 0.5, 0.0, 0.1846], ["N", 0.6667, 0.3333, 0.1846], ["N", 0.8333, 0.6667, 0.1846], ["N", 0.8333, 0.1667, 0.1846], ["Ga", 0.0, 0.5, 0.2274], ["Ga", 0.1667, 0.8333, 0.2274], ["Ga", 0.0, 0.0, 0.2274], ["Ga", 0.1667, 0.3333, 0.2274], ["Ga", 0.3333, 0.6667, 0.2274], ["Ga", 0.3333, 0.1667, 0.2274], ["Ga", 0.5, 0.5, 0.2274], ["Ga", 0.6667, 0.8333, 0.2274], ["Ga", 0.5, 0.0, 0.2274], ["Ga", 0.6667, 0.3333, 0.2274], ["Ga", 0.8333, 0.6667, 0.2274], ["Ga", 0.8333, 0.1667, 0.2274], ["N", 0.1667, 0.6667, 0.2414], ["N", 0.3333, 1.0, 0.2414], ["N", 0.1667, 0.1667, 0.2414], ["N", 0.3333, 0.5, 0.2414], ["N", 0.5, 0.8333, 0.2414], ["N", 0.5, 0.3333, 0.2414], ["N", 0.6667, 0.6667, 0.2414], ["N", 0.8333, 1.0, 0.2414], ["N", 0.6667, 0.1667, 0.2414], ["N", 0.8333, 0.5, 0.2414], ["N", 0.0, 0.8333, 0.2414], ["N", 1.0, 0.3333, 0.2414], ["H", 0.3333, 1.0, 0.2638], ["H", 0.1667, 0.1667, 0.2638], ["H", 0.3333, 0.5, 0.2638], ["H", 0.5, 0.8333, 0.2638], ["H", 0.6667, 0.6667, 0.2638], ["H", 0.6667, 0.1667, 0.2638], ["H", 0.8333, 0.5, 0.2638], ["H", 0.0, 0.8333, 0.2638], ["H", 1.0, 0.3333, 0.2638], ["Ti", 0.273, 0.6616, 0.8827], ["Ti", 0.3851, 0.4775, 0.8419], ["O", 0.1642, 0.6734, 0.6982], ["O", 0.3511, 0.1489, 0.6538], ["O", 0.4293, 0.8449, 0.8692], ["N", 0.9048, 0.1883, 0.7519], ["N", 0.9752, 0.6996, 0.9116], ["O", 0.1666, 0.54, 0.7609], ["O", 0.5756, 0.0652, 0.7718], ["O", 0.8465, 0.7627, 0.8582], ["Ti", 0.9358, 0.2717, 0.8233], ["Ti", 0.8851, 0.8647, 0.8183], ["N", 0.8706, 0.9014, 0.9102], ["O", 0.653, 0.0048, 0.9094], ["O", 0.0294, 0.8397, 0.6993], ["N", 0.1103, 0.8902, 0.8603], ["O", 0.7329, 0.6688, 0.8098], ["O", 0.67, 0.8417, 0.9589], ["N", 0.677, 0.3406, 0.6565], ["Ti", 0.7095, 0.5849, 0.8472], ["N", 0.8497, 0.17, 0.6577], ["Al", 0.145, 0.1774, 0.8272], ["O", 0.4665, 0.0856, 0.91], ["O", 0.9943, 0.4268, 0.8001], ["O", 0.6464, 0.8467, 0.6554], ["N", 0.5205, 0.6728, 0.7593], ["Ti", 0.8473, 0.3156, 0.6765], ["O", 0.7751, 0.3449, 0.7493], ["O", 0.6263, 0.1561, 0.8592], ["Ti", 0.6879, 0.6898, 0.7699], ["Ti", 0.9548, 0.8291, 0.9373], ["O", 0.1991, 0.7385, 0.809], ["N", 0.8369, 0.6642, 0.6564], ["O", 0.2028, 0.8753, 0.7453], ["O", 0.7852, 0.1303, 0.9578], ["O", 0.9968, 0.0123, 0.9611], ["Ti", 0.0281, 0.1587, 0.6757], ["O", 0.7571, 0.2958, 0.9105], ["N", 0.9989, 0.5025, 0.6563], ["O", 0.3806, 0.2137, 0.7571], ["Ti", 0.204, 0.4847, 0.9433], ["O", 0.6738, 0.1703, 0.7012], ["O", 0.6474, 0.6662, 0.6958], ["N", 0.8341, 0.7769, 0.7398], ["O", 0.5791, 0.285, 0.8081], ["Ti", 0.9856, 0.6909, 0.8711], ["N", 0.1438, 0.8367, 0.9589], ["O", 0.838, 0.5477, 0.7032], ["Ti", 0.807, 0.5161, 0.7439], ["O", 0.0818, 0.1734, 0.9011], ["N", 0.3073, 0.1475, 0.9574], ["O", 0.5228, 0.5125, 0.653], ["Ti", 0.5186, 0.1976, 0.6787], ["O", 0.9846, 0.0428, 0.8438], ["O", 0.6518, 0.2973, 0.9615], ["Ti", 0.7175, 0.155, 0.7439], ["N", 0.2132, 0.4862, 0.9025], ["Ti", 0.152, 0.5048, 0.6783], ["Ti", 0.2019, 0.9351, 0.8241], ["Al", 0.5324, 0.0132, 0.8837], ["O", 0.214, 0.3147, 0.8533], ["O", 0.0627, 0.0395, 0.7527], ["Al", 0.1035, 0.3228, 0.8816], ["O", 0.8341, 0.7033, 0.9622], ["O", 0.334, 0.5526, 0.7045], ["O", 0.5371, 0.0371, 0.654], ["Ti", 0.7658, 0.9711, 0.9329], ["O", 0.1446, 0.837, 0.6528], ["N", 0.9454, 0.3074, 0.8637], ["Ti", 0.654, 0.5033, 0.6759], ["Ti", 0.542, 0.8642, 0.7643], ["N", 0.3998, 0.9832, 0.8258], ["O", 0.6417, 0.4994, 0.7622], ["O", 0.7636, 0.1533, 0.8141], ["O", 0.5402, 0.5221, 0.8642], ["N", 0.0437, 0.034, 0.6531], ["Ti", 0.2242, 0.1892, 0.7395], ["Ti", 0.1063, 0.6863, 0.9352], ["O", 0.1763, 0.1518, 0.6993], ["Ti", 0.1502, 0.1522, 0.9398], ["Ti", 0.6319, 0.9845, 0.6797], ["Ti", 0.7843, 0.3224, 0.8724], ["O", 0.271, 0.7646, 0.9163], ["N", 0.6813, 0.965, 0.7354], ["Ti", 0.6407, 0.1653, 0.938], ["O", 0.5259, 0.8411, 0.8056], ["N", 0.4748, 0.8341, 0.6946], ["Ti", 0.0301, 0.8336, 0.7572], ["O", 0.3466, 0.6272, 0.9619], ["N", 0.8145, 0.5047, 0.8587], ["Ti", 0.8392, 0.8073, 0.6989], ["N", 0.2321, 0.3573, 0.7495], ["O", 0.5347, 0.3421, 0.6996], ["N", 0.0254, 0.8655, 0.7991], ["N", 0.1692, 0.3151, 0.9589], ["Ti", 0.3356, 0.5642, 0.7445], ["O", 0.3415, 0.0082, 0.6977], ["O", 0.4704, 0.01, 0.9606], ["Ti", 0.4912, 0.3481, 0.784], ["Ti", 0.0697, 0.3373, 0.7674], ["Ti", 0.3778, 0.8019, 0.8268], ["Ti", 0.989, 0.6704, 0.6756], ["Ti", 0.0189, 0.9818, 0.8826], ["O", 0.3716, 0.7785, 0.7468], ["Ti", 0.4848, 0.6856, 0.679], ["O", 0.3247, 0.6291, 0.653], ["O", 0.7937, 0.8983, 0.7849], ["O", 0.2527, 0.1163, 0.8173], ["Ti", 0.8615, 0.9992, 0.7471], ["Ti", 0.3137, 0.0045, 0.9372], ["O", 0.3348, 0.6149, 0.8451], ["Al", 0.0829, 0.6014, 0.7858], ["O", 0.1158, 0.6337, 0.8666], ["O", 0.151, 0.9977, 0.915], ["N", 0.9636, 0.6368, 0.7644], ["O", 0.1489, 0.3372, 0.6559], ["Ti", 0.1851, 0.0041, 0.6752], ["O", 0.0082, 0.3588, 0.6996], ["O", 0.0682, 0.2388, 0.8021], ["N", 0.4184, 0.4348, 0.8062], ["Ti", 0.5757, 0.1214, 0.8139], ["O", 0.882, 0.9921, 0.7021], ["O", 0.0545, 0.5186, 0.958], ["Ti", 0.296, 0.8363, 0.7161]]}, "definitions": "The barrier for holes is the channel's valence edge less the insulator's, and that for electrons is the insulator's conduction edge less the channel's. By our own rule, the glass's valence edge passes over one filled level for every 20 anions, which in oxides usually puts it 0.2 to 0.7 eV under the highest, and with nitrogen can put it further. Its conduction edge passes over up to as many empty levels that are spread over fewer than ten atoms.", "run_times": ["r²SCAN and HSE06 on the channel's crystal (4 atoms): 11 s on 16 vCPUs (Intel Xeon).", "melt, quench and vibrations of the glass with PET-MAD, 6 runs (108 atoms): 963 to 1,600 s each on 4 vCPUs (AMD EPYC, Intel Xeon).", "r²SCAN relaxation of the glass in the DFT code, 6 runs (108 atoms): 218 to 569 s each on 16 vCPUs (Intel Xeon).", "levels of the glass in the DFT code, once with HSE06 and twice with dielectric-dependent PBE0, 6 runs (108 atoms): 482 to 728 s each on 16 vCPUs (Intel Xeon).", "melt and quench of the insulator on the channel with PET-MAD, 10 runs (292 atoms): 790 to 1,456 s each on 16 vCPUs (AMD EPYC, Intel Xeon).", "r²SCAN relaxation of the stack in the DFT code, 10 runs (382 atoms): 451 to 1,203 s each on 16 vCPUs (Intel Xeon)."]}